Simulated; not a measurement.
{"formula": "Cs3KCd2Pb2", "space_group": "Pm", "property": "refractive index and optical absorption", "method": {"name": "r²SCAN with spin–orbit coupling, by independent particles, with the shift that would give HSE06's gap without the coupling, and without excitons, local fields or phonons", "program": "dft", "known_error": "In our tests it missed 15 measured gaps of compounds of Tl, Pb or Bi by 0.4 eV on average, mostly too low, and eight refractive indices were 4% too high."}, "notes": ["Each transition is smeared by 0.1 eV, which limits how well an onset is placed.", "The remaining notes are on the crystal's structure and ground state.", "Without spin–orbit coupling, the gap in r²SCAN of a compound of Pb, Bi or Po can be far wider than the real one, as it is in PbTe and Bi₂Te₃.", "With spin–orbit coupling a gap in r²SCAN is usually too narrow, so it needn't be nearer the real one than the gap without."], "caution": "Some of these results are doubtful; see the notes after them.", "structure": {"cell": {"a": 7.192, "b": 6.939, "c": 7.688, "beta": 107.03}, "sites": [["Cs", "1a", 0, 0, 0], ["Cs", "1a", 0.3559, 0, 0.6771], ["Cs", "1b", 0.0775, 0.5, 0.3552], ["K", "1b", 0.7339, 0.5, 0.6837], ["Cd", "2c", 0.5377, 0.2475, 0.1883], ["Pb", "1a", 0.7907, 0, 0.4464], ["Pb", "1b", 0.3148, 0.5, 0.9137]], "relaxed_in": "r²SCAN", "starting_structure": "a calculated one from the Open Quantum Materials Database"}, "values": {"refractive_index_at_long_wavelengths": 3.45, "electronic_permittivity": 11.9, "refractive_index_at_589_nm": 3.03, "refractive_index_at_589_nm_by_polarisation": {"at 52° from c": 3.44, "along b": 3.21, "at 35° from a": 2.48}, "birefringence_at_long_wavelengths": 0.774, "birefringence_at_589_nm": 0.959, "abbe_number": null, "onset_of_direct_absorption_at_1_per_μm_eV": 0.73, "onset_above_band_gap_eV": 0.28, "onset_of_direct_absorption_at_10_per_μm_eV": 1.27, "direct_absorption_at_589_nm_per_μm": 59, "efficiency_of_an_ideal_solar_cell_0.5_μm_thick_by_direct_absorption_percent": 10.3}, "ground_state": {"method": "r²SCAN", "program": "dft", "energy_above_hull_meV_per_atom": 8, "magnetic_order": "none"}, "notes_on_the_results": {"notes": ["Every transition is moved up by 0.11 eV, which without the coupling would make the least direct gap 0.63 eV, as in HSE06. The coupling widens r²SCAN's least direct gap by 0.02 eV, to 0.55 eV, which the shift makes 0.66 eV. It narrows r²SCAN's band gap by 0.13 eV, and the same change turns the 0.58 eV in HSE06 into 0.44 eV.", "Some polarisation reaches 1 per μm at 0.66 eV, and at 0.80 eV all of them do, a spread of 0.14 eV. The first polarisation lies at 25° from c and the last at 35° from a, 83° apart.", "Up to 8 eV, the mean ε₂, smoothed by 0.1 eV, has peaks of 18 at 1.9 eV and 5.2 at 4.1 eV.", "Light of 589 nm lies above the direct gap, so the index there is the real part of a complex one, which we haven't tested and which can change fast with the wavelength. The mean index doesn't rise from 656 nm to 486, where it is 3.87 and 2.06, so it has no Abbe number.", "Sunlight (AM1.5G) offers 66.8 mA/cm² above the band gap of 0.44 eV, of which a film 500 nm thick on a mirror, with no reflection at its front, absorbs 58.5 by direct transitions. With only the radiative loss of a perfect absorber with that gap, a film's efficiency would be 10.3%.", "Without the coupling, by the same functional and shift, absorption would reach 1 per μm at 0.70 eV, which is 0.12 eV above its band gap of 0.58 eV; the spread between polarisations would be 0.21 eV; at 589 nm the absorption would be 60 per μm and the index 3.53; a film's efficiency would be 16.6%.", "The coupling could be strong enough here to have inverted the bands, which this crystal's symmetry wouldn't show. If it has, this isn't an ordinary insulator's spectrum.", "The onsets share the error of HSE06's gap. In our tests on 27 semiconductors to which it gave under 1 eV, HSE06 missed the measured gap by 0.2 eV on average."]}, "run_times": {"this_property": ["r²SCAN single point, 2 runs (8 atoms): 10 s (24 k-points) and 32 s (120 k-points) on 4 vCPUs (Intel Xeon).", "HSE06 single point with band energies (8 atoms, 40 k-points, bands at 5 k-points): 20 s on 16 vCPUs (AMD EPYC).", "r²SCAN+SOC single point with band energies (8 atoms, 40 k-points, with a search for the band edges over many further k-points): 19 s on 16 vCPUs (AMD EPYC).", "r²SCAN+SOC ground state and band symmetries (8 atoms, 4×4×4 k-mesh): 69 s on 16 vCPUs (AMD EPYC).", "r²SCAN+SOC single point with independent-particle optics (8 atoms, 96 k-points, 768-point k-mesh for the optics, 226 bands): 4.0 min on 16 vCPUs (AMD EPYC).", "r²SCAN single point with independent-particle optics (8 atoms, 96 k-points, 768-point k-mesh for the optics, 113 bands): 42 s on 16 vCPUs (AMD EPYC).", "r²SCAN single point with independent-particle optics (8 atoms, 90 k-points, 113 bands, k·p interpolation between the k-points): 2.0 min on 4 vCPUs (Intel Xeon).", "Together these used 1.9 vCPU-hours."]}}